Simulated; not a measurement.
{"formula": "Bi12GeO20", "space_group": "I23", "property": "relaxed structure and ground state", "method": {"name": "r²SCAN0", "program": "dft", "in_general": "The crystal is relaxed with density functional theory in a plane-wave PAW code, using r²SCAN0, a hybrid of r²SCAN with a quarter of exact exchange, with spin. DFT starts from a learned potential's guess (PET-MAD or PET-OMat) where that lies near the starting structure, and from the starting structure too where the guess goes far. A few collinear magnetic orders are tried wherever a moment survives, and the relaxation keeps the starting symmetry unless such an order lowers it. All this is at 0 K, for perfectly ordered crystals, without zero-point energy, spin–orbit coupling, a Hubbard U or long-range dispersion forces. Here r²SCAN relaxes each crystal first and searches its magnetic orders. r²SCAN0 then relaxes it again on a coarser k-mesh, and its energy is corrected to the usual mesh by the change that r²SCAN shows between the two. In HSE06, where we tested it, that leaves an error of about 2 meV per atom in an insulator, and up to 20 in a metal. Where both functionals give a crystal no moments and a gap of over 0.15 eV, and r²SCAN shows that the coarser mesh displaces its structure, that is corrected in the same way.", "caveats": ["Here k is in the reciprocal axes of the conventional cell. r²SCAN0 is meant for wide gaps. In our tests, those that it put under 5 eV were 0.8 eV too wide on average.", "Spin–orbit coupling, which is left out, may narrow this gap. In our tests on 266 insulators with bismuth, pooled over methods from PBE and r²SCAN to hybrids and G₀W₀, it took 0.45 eV off the gap in the median, and up to 1.7."]}, "values": {"volume_Å3_per_atom": 15.79, "density_g_per_cm3": 9.24, "formation_energy_eV_per_atom": -1.274, "band_gap_eV": 4.73, "least_direct_gap_eV": 5.08, "magnetic_order": "none"}, "structure": {"cell": {"a": 10.138}, "sites": [["Bi", "24f", 0.0174, 0.176, 0.6815], ["Ge", "2a", 0, 0, 0], ["O", "8c", 0.1, 0.1, 0.1], ["O", "8c", 0.3064, 0.3064, 0.3064], ["O", "24f", 0.0145, 0.365, 0.254]], "relaxed_in": "r²SCAN0", "starting_structure": "a measured one from the Crystallography Open Database", "before_relaxation": {"space_group": "I23", "cell": {"a": 10.145}, "sites": [["Bi", "24f", 0.0157, 0.1759, 0.6816], ["Ge", "2a", 0, 0, 0], ["O", "8c", 0.0977, 0.0977, 0.0977], ["O", "8c", 0.3019, 0.3019, 0.3019], ["O", "24f", 0.0145, 0.3655, 0.2477]]}}, "measured": ["Measured at an unlisted temperature: a = 10.145 Å (Abrahams et al., Journal of Chemical Physics 47, 4034, 1967; COD 1534137). The relaxed volume is 0.2% smaller. In the measured cell, the relaxed fractional coordinates put every atom within 0.08 Å of its measured place."], "notes_on_the_results": {"notes": ["Relaxed Bi₁₂GeO₂₀: space group I23, 33 atoms in the primitive cell, 15.79 Å³ per atom, 9.24 g/cm³", "Neighbours: Bi has 5 O (3 at 2.05 to 2.20 and 2 at 2.62 to 2.63 Å) [1 more O at 3.12 Å]. Ge has 4 O at 1.76 Å [GeO₄ tetrahedron]. O1 has 1 Ge at 1.76 Å and 3 Bi at 2.63 Å. O2 has 3 Bi at 2.20 Å. O3 has 3 Bi (1 at 2.05, 1 at 2.19 and 1 at 2.62 Å, the nearest two 122° apart). The shortest Bi–Bi distance is 3.59 Å and Bi–Ge 3.69 Å.", "Formation energy: −1.274 eV per atom, from rhombohedral Bi (space group R-3m), Ge (space group Fd-3m) and O₂ molecules.", "Magnetism: no moments.", "r²SCAN had relaxed the crystal to 16.04 Å³ per atom.", "Band gap (r²SCAN0): 4.73 eV, indirect, from Γ to H. The least direct gap is 5.08 eV, at a point near k = (0.54, 0, 0). Spin–orbit coupling, which is left out, may narrow this gap. In our tests on 266 insulators with bismuth, pooled over methods from PBE and r²SCAN to hybrids and G₀W₀, it took 0.45 eV off the gap in the median, and up to 1.7. On this structure r²SCAN's gap is 3.05 eV, and its least direct gap is 3.39 eV. Here k is in the reciprocal axes of the conventional cell. r²SCAN0 is meant for wide gaps. In our tests, those that it put under 5 eV were 0.8 eV too wide on average."]}, "run_times": {"this_calculation": ["r²SCAN single point, 2 runs (33 atoms, 3×3×3 k-mesh): 17 s and 85 s (spin-polarised) on 4 vCPUs.", "r²SCAN single point (33 atoms, 5×5×5 k-mesh): 9 s on 16 vCPUs (AMD EPYC).", "r²SCAN relaxation, 2 runs (33 atoms): 31 s (5×5×5 k-mesh, 2 steps) and 46 s (3×3×3 k-mesh, 7 steps) on 16 vCPUs (Intel Xeon).", "r²SCAN0 relaxation (33 atoms, 3×3×3 k-mesh, 8 steps): 11 min on 16 vCPUs (AMD EPYC).", "r²SCAN single point with band energies, 3 runs (33 atoms, 3×3×3 k-mesh): from 22 s (bands at 19 k-points) to 49 s (bands at 25 k-points) on 16 vCPUs (AMD EPYC), summing to 98 s.", "r²SCAN0 single point with band energies (33 atoms, 3×3×3 k-mesh, bands at 2 k-points): 93 s on 16 vCPUs (AMD EPYC).", "Together these used 4.2 vCPU-hours."]}}